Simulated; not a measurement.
{"subject": "A step of wet etching: the Si–O bond of Si(OH)₃–OSiH₃, attacked in water by F⁻ with NH₄⁺, with 3 further water molecules", "context": "The cluster is a free molecule that stands for one site of SiO₂, with no lattice to hold it. The etchant is met in ammonium fluoride. Clusters and etchants are crossed systematically, so this needn't be a workable etch, and one step's rate isn't a film's etch rate.", "cluster_smiles": "O[Si:1](O)(O)[O:2][SiH3]", "etchant_smiles": "[F-:3].[NH4+]", "numbered_atoms": "1 is the centre, 2 leaves it, and 3 or an atom like it attacks. Protons on N, O, S and halogens are free to move, so the names are of the starting forms.", "total_charge": 0, "method": {"search": "A learned potential (OrbMol-v2), with a correction for the solvent that we fitted to DFT, searched at random for the complexes, intermediates and saddles, with protons passing directly or by way of the other molecules. It kept only paths on which the named etchant breaks the named bond, though a water may bind the centre too, and which leave the cluster's other bonds whole. So an attack by another of the molecules, on another bond or on a capping group may be faster. Most of that search ran on a quicker network that we taught to copy the potential, which then refined the lowest. All structures are closed shells, so no path by way of radicals, or of the solid's own electrons and holes, was searched.", "structures_and_vibrations": "B3LYP-D4 in PySCF, in a C-PCM continuum of water with SMD's radii (but at least 2 Å for metals), then converged the lowest candidates, followed each saddle downhill to both its ends by relaxations in short steps, and gave the vibrations, by differences of its forces. Its basis is def2-SVP on H to F, and def2-TZVP on heavier atoms without the main groups' f functions, with diffuse functions on N, chalcogens and halogens. Every structure, vibration and energy here is from DFT or beyond. ", "energies": "Final energies are single points by PySCF, in the def2-TZVPD basis with density fitting, in SMD's continuum of water at 25 °C, with SMD18's radii for Br and I and at least 2 Å for each metal. Elements past Kr have def2's scalar-relativistic core potentials, and there is no other relativity, no spin–orbit coupling and no counterpoise correction. The second continuum is C-PCM, with 1.2 times the van der Waals radii (1.32 Å for H, and at least 2.4 Å for metals) and no surface tensions. The values in a vacuum are on the same structures. There most ions with two or more negative charges don't bind their last electrons, which only the basis holds in. CCSD(T) is a composite estimate of its basis limit in a vacuum, with ωB97M-V's solvation energy added: Hartree–Fock in quadruple zeta, MP2's correlation extrapolated from triple and quadruple zeta (both by PySCF), and Psi4's DLPNO-CCSD(T) less its local MP2 in triple zeta, with its normal cut-offs, but for a tight one on pairs and looser ones on triples. The bases are jun-cc-pV(n+d)Z for H, B to F and Al to Cl, cc-pwCVnZ for the d block, and aug-cc-pwCVnZ less its highest diffuse shell for the heavier p block, with core potentials from Cu on. The d block's outer cores and the heavier p block's d shells are correlated, and other cores are frozen. On 14 small reactions of ours, the local approximation was 0.014 eV (0.6% of their mean size) from canonical CCSD(T) on average, and at most 0.04 eV (3%), and bound every complex a little too weakly.", "charges_and_bond_orders": "Charges, Wiberg's bond orders (both in intrinsic atomic orbitals) and frontier levels are ωB97M-V's in SMD. Atoms are numbered by their lines in that point's own structure, and angles are in degrees.", "free_energies": "A free energy adds to each method's energy the zero-point and thermal terms of a rigid rotor and harmonic oscillator, with Grimme's free-rotor entropy for soft modes, at 1 mol/L. Each state is the lowest arrangement that was found for it, with no symmetry number or entropy of conformers, so values are for one bond. Changes of conformer and of hydrogen bonds, the moves of protons away from an intermediate's centre or within the reactants' and products' complexes, and a metal's uptake of water are all taken to be fast.", "barriers_and_rates": "The barrier is the largest rise in free energy along the path, from the separate reactants, their complex, or any intermediate that is reached before that rise's top. B3LYP-D4, with estimated thermal terms, judges which minima off the path are so reached. But where such a minimum seemed deep enough to raise the barrier, and its way in lay within about 30 kJ/mol of that top, ωB97M-V at 25 °C settles it for all methods. Every method's barrier is along the path that is lowest by ωB97M-V, which needn't be its own lowest. Rates are Eyring's, with no tunnelling or recrossing. The continuum is that of pure water at 25 °C at every temperature, which is a rough stand-in for a hot or concentrated bath, and its own entropy is counted in the energy. Bringing molecules together costs a gas's entropy here, so a barrier from the separate reactants probably grows too fast with temperature, by roughly 15 kJ/mol in 100 K, and these rates give no reliable activation energy."}, "known_errors": "These calculations missed their check against measurements, in every method. On 31 measured rates of molecules in water, ωB97M-V's barriers are 13 kJ/mol (17%) off on average, which is over a hundredfold in rate. It orders 49 of 53 clearly different pairs of molecules' rates rightly, but its differences are about as far off as the measured ones are large. Against 19 etch rates of Si, Ge and their compounds, each taken as one site's barrier, it's 27 kJ/mol (30%) off, and orders only 16 of 21 clear pairs rightly, so it doesn't predict selectivities. Its 22 activation energies are 30 kJ/mol (51%) too low on average. No molecule tested an oxidation, fluoride's attack on Si, or any bond of Si or Ge but Si–O, and nothing tested HfO₂, ZrO₂, a low-k film or any III–V compound but AlN. For Si–O bonds, ωB97M-V's barriers are 13 kJ/mol (19%) too high on average for four methylsiloxanes with H₃O⁺ and OH⁻, but 30 (30%) too low against six etch rates of silica. In our own tests, three new searches in place of the one, with an earlier and less thorough way of following them up, moved 102 barriers by 4 kJ/mol (6%) on average, 13 of them by over 10, and by at most 26. Converging and vibrating the structures again in a triple-zeta basis on every atom moved 21 smaller cases' barriers by 1.2 kJ/mol (1.4%) on average, and by at most 4. The forces leave out the grid's response. Adding it, on a finer grid, moved 34 structures' free energies by 0.3 kJ/mol on average (0.4% of a typical barrier), and by at most 3.", "separate_reactants": {"about": "The zero of every level is the cluster alone at 1 mol/L, and the etchant together with its waters at 1 mol/L, each in the continuum. That leaves out the coming together of F⁻ and NH₄⁺ from a dilute bath, whose free energy is −6 kJ/mol by ωB97M-V at 1 mol/L, from three waters round each. The etchant's waters are arranged as in a further search, for forms with fewer hydrogen bonds, whose softer vibrations lower the free energy. ", "cluster": {"centre": "Si2", "centre's_charge": 1.97, "centre's_neighbours": [{"atoms": "Si2–O5", "group": "O(Si), which leaves", "length_ang": 1.618, "bond_order": 0.72, "charge": -1.03, "hydrogen_bonds_accepted": 0}, {"atoms": "Si2–O1", "group": "OH", "length_ang": 1.633, "bond_order": 0.75, "charge": -0.91, "hydrogen_bonds_accepted": 0, "angle_from_the_leaving_atom": 112}, {"atoms": "Si2–O3", "group": "OH", "length_ang": 1.638, "bond_order": 0.75, "charge": -0.92, "hydrogen_bonds_accepted": 0, "angle_from_the_leaving_atom": 105}, {"atoms": "Si2–O4", "group": "OH", "length_ang": 1.633, "bond_order": 0.75, "charge": -0.91, "hydrogen_bonds_accepted": 0, "angle_from_the_leaving_atom": 112}], "highest_filled_eV": -11.136, "lowest_empty_eV": 0.59}, "etchant_with_its_waters": {"molecules": "F⁻ + NH₄⁺ + 3 H₂O", "highest_filled_eV": -11.274, "imaginary_modes_counted_as_real_per_cm": ["50i", "33i", "23i", "15i"]}}, "mechanism": "associative: the centre takes a new group, and the bond breaks afterwards", "lowest_path_found": [{"point": "the reactants' complex", "molecules": "Si₂H₆O₄ + F⁻ + NH₄⁺ + 3 H₂O", "free_energy_at_25_C_kJ_per_mol": {"ωB97M-V": 20.9, "PBE0-D3(BJ)": 12.4, "r²SCAN-D4": 11.5, "LC-ωPBE-D3(BJ)": 24.0, "ωB97M-V in C-PCM": 12.2}, "energy_without_thermal_terms_by_ωB97M-V_kJ_per_mol": -63.3, "centre": "Si2", "centre's_charge": 1.93, "centre's_neighbours": [{"atoms": "Si2–O5", "group": "O(Si), which leaves", "length_ang": 1.627, "bond_order": 0.72, "charge": -1.02, "hydrogen_bonds_accepted": 0}, {"atoms": "Si2–O1", "group": "OH", "length_ang": 1.636, "bond_order": 0.76, "charge": -0.94, "hydrogen_bonds_accepted": 0, "angle_from_the_leaving_atom": 111}, {"atoms": "Si2–O3", "group": "OH", "length_ang": 1.64, "bond_order": 0.74, "charge": -0.93, "hydrogen_bonds_accepted": 1, "angle_from_the_leaving_atom": 107}, {"atoms": "Si2–O4", "group": "OH", "length_ang": 1.629, "bond_order": 0.77, "charge": -0.94, "hydrogen_bonds_accepted": 0, "angle_from_the_leaving_atom": 107}]}, {"point": "saddle 1", "what": "Between the two ends of its descents, Si2–F7 forms.", "unstable_mode_per_cm": "154i", "that_mode_mostly_changes": ["Si2–F7"], "free_energy_at_25_C_kJ_per_mol": {"ωB97M-V": 47.7, "PBE0-D3(BJ)": 50.8, "r²SCAN-D4": 44.8, "LC-ωPBE-D3(BJ)": 56.8, "ωB97M-V in C-PCM": 43.2}, "energy_without_thermal_terms_by_ωB97M-V_kJ_per_mol": -38.9, "centre": "Si2", "centre's_charge": 1.89, "centre's_neighbours": [{"atoms": "Si2–O5", "group": "O(Si), which leaves", "length_ang": 1.669, "bond_order": 0.64, "charge": -1.03, "hydrogen_bonds_accepted": 0}, {"atoms": "Si2–O1", "group": "OH", "length_ang": 1.661, "bond_order": 0.71, "charge": -0.9, "hydrogen_bonds_accepted": 1, "angle_from_the_leaving_atom": 96}, {"atoms": "Si2–O3", "group": "OH", "length_ang": 1.644, "bond_order": 0.76, "charge": -0.92, "hydrogen_bonds_accepted": 0, "angle_from_the_leaving_atom": 99}, {"atoms": "Si2–O4", "group": "OH", "length_ang": 1.669, "bond_order": 0.69, "charge": -0.88, "hydrogen_bonds_accepted": 1, "angle_from_the_leaving_atom": 97}, {"atoms": "Si2–F7", "group": "F", "length_ang": 2.159, "bond_order": 0.24, "charge": -0.66, "hydrogen_bonds_accepted": 2, "angle_from_the_leaving_atom": 175}]}, {"point": "intermediate 1", "what": "an adduct", "molecules": "Si₂H₆O₄F⁻ + NH₄⁺ + 3 H₂O", "free_energy_at_25_C_kJ_per_mol": {"ωB97M-V": 29.2, "PBE0-D3(BJ)": 31.1, "r²SCAN-D4": 27.2, "LC-ωPBE-D3(BJ)": 35.7, "ωB97M-V in C-PCM": 21.4}, "energy_without_thermal_terms_by_ωB97M-V_kJ_per_mol": -62.8, "centre": "Si2", "centre's_charge": 1.9, "centre's_neighbours": [{"atoms": "Si2–O5", "group": "O(Si), which leaves", "length_ang": 1.743, "bond_order": 0.53, "charge": -1.02, "hydrogen_bonds_accepted": 1}, {"atoms": "Si2–O1", "group": "OH", "length_ang": 1.694, "bond_order": 0.66, "charge": -0.88, "hydrogen_bonds_accepted": 1, "angle_from_the_leaving_atom": 91}, {"atoms": "Si2–O3", "group": "OH", "length_ang": 1.688, "bond_order": 0.67, "charge": -0.89, "hydrogen_bonds_accepted": 1, "angle_from_the_leaving_atom": 89}, {"atoms": "Si2–O4", "group": "OH", "length_ang": 1.678, "bond_order": 0.7, "charge": -0.92, "hydrogen_bonds_accepted": 0, "angle_from_the_leaving_atom": 91}, {"atoms": "Si2–F7", "group": "F", "length_ang": 1.754, "bond_order": 0.47, "charge": -0.66, "hydrogen_bonds_accepted": 0, "angle_from_the_leaving_atom": 179}]}, {"point": "saddle 2", "what": "Between the two ends of its descents, Si2–O5 breaks.", "unstable_mode_per_cm": "129i", "that_mode_mostly_changes": ["Si2–O5"], "free_energy_at_25_C_kJ_per_mol": {"ωB97M-V": 71.8, "PBE0-D3(BJ)": 69.8, "r²SCAN-D4": 63.4, "LC-ωPBE-D3(BJ)": 81.3, "ωB97M-V in C-PCM": 64.5}, "energy_without_thermal_terms_by_ωB97M-V_kJ_per_mol": -15.3, "centre": "Si2", "centre's_charge": 1.94, "centre's_neighbours": [{"atoms": "Si2–O5", "group": "O(Si), which leaves", "length_ang": 2.348, "bond_order": 0.21, "charge": -1.04, "hydrogen_bonds_accepted": 2}, {"atoms": "Si2–O1", "group": "OH", "length_ang": 1.655, "bond_order": 0.71, "charge": -0.88, "hydrogen_bonds_accepted": 1, "angle_from_the_leaving_atom": 80}, {"atoms": "Si2–O3", "group": "OH", "length_ang": 1.641, "bond_order": 0.75, "charge": -0.9, "hydrogen_bonds_accepted": 0, "angle_from_the_leaving_atom": 85}, {"atoms": "Si2–O4", "group": "OH", "length_ang": 1.637, "bond_order": 0.75, "charge": -0.91, "hydrogen_bonds_accepted": 1, "angle_from_the_leaving_atom": 85}, {"atoms": "Si2–F7", "group": "F", "length_ang": 1.642, "bond_order": 0.56, "charge": -0.62, "hydrogen_bonds_accepted": 0, "angle_from_the_leaving_atom": 175}]}, {"point": "the products' complex", "molecules": "SiH₃O₃F + SiH₃O⁻ + NH₄⁺ + 3 H₂O", "free_energy_at_25_C_kJ_per_mol": {"ωB97M-V": 43.3, "PBE0-D3(BJ)": 29.1, "r²SCAN-D4": 24.4, "LC-ωPBE-D3(BJ)": 48.2, "ωB97M-V in C-PCM": 31.8}, "energy_without_thermal_terms_by_ωB97M-V_kJ_per_mol": -39.2, "centre": "Si2", "centre's_charge": 1.98, "centre's_neighbours": [{"atoms": "Si2–O5", "group": "O(Si), which leaves", "length_ang": 3.595, "bond_order": 0, "charge": -1.02, "hydrogen_bonds_accepted": 3}, {"atoms": "Si2–O1", "group": "OH", "length_ang": 1.622, "bond_order": 0.78, "charge": -0.95, "hydrogen_bonds_accepted": 0}, {"atoms": "Si2–O3", "group": "OH", "length_ang": 1.612, "bond_order": 0.81, "charge": -0.96, "hydrogen_bonds_accepted": 0}, {"atoms": "Si2–O4", "group": "OH", "length_ang": 1.634, "bond_order": 0.75, "charge": -0.93, "hydrogen_bonds_accepted": 1}, {"atoms": "Si2–F7", "group": "F", "length_ang": 1.616, "bond_order": 0.61, "charge": -0.6, "hydrogen_bonds_accepted": 0}]}], "barrier": {"at_25_C_kJ_per_mol": {"ωB97M-V": 71.8, "PBE0-D3(BJ)": 69.8, "r²SCAN-D4": 63.4, "LC-ωPBE-D3(BJ)": 81.3, "ωB97M-V in C-PCM": 64.5}, "range_over_the_methods_kJ_per_mol": 17.9, "that_range_as_percent_of_ωB97M-V's_barrier": 25, "by_ωB97M-V_it_runs": "from the separate reactants to saddle 2", "its_parts_by_ωB97M-V_kJ_per_mol": {"energy_in_a_vacuum": -110.4, "the_continuum": 95.1, "zero_point_energy": 18.2, "thermal_enthalpy": -8.5, "minus_T_times_entropy": 77.4}, "the_same_rise_by_the_structures'_B3LYP-D4_kJ_per_mol": 81.1}, "rates": [{"celsius": 25, "barrier_by_ωB97M-V_kJ_per_mol": 71.8, "log10_of_the_rate_per_second_with_1_mol_per_L_of_etchant_with_its_parts_together": {"ωB97M-V": 0.2, "PBE0-D3(BJ)": 0.6, "r²SCAN-D4": 1.7, "LC-ωPBE-D3(BJ)": -1.5, "ωB97M-V in C-PCM": 1.5}}, {"celsius": 80, "barrier_by_ωB97M-V_kJ_per_mol": 84.9, "log10_of_the_rate_per_second_with_1_mol_per_L_of_etchant_with_its_parts_together": {"ωB97M-V": 0.3, "PBE0-D3(BJ)": 0.6, "r²SCAN-D4": 1.6, "LC-ωPBE-D3(BJ)": -1.1, "ωB97M-V in C-PCM": 1.4}}], "net_reaction": {"about": "That bond's reaction with the neutral reagent, between separate molecules in the continuum with no explicit water, each at 1 mol/L but for water, which is pure. Against eight measured equilibria, ωB97M-V's net reactions are 28 kJ/mol (109%) too favourable for the four in which HF replaces a borate's OH, and 6 (47%) off on average for the rest. Against the NBS tables (Wagman et al., J. Phys. Chem. Ref. Data 11, Suppl. 2, 1982), ωB97M-V in SMD hydrates a lone HF 14 kJ/mol (43%) too weakly, and a water 4 kJ/mol (16%) too strongly, which by itself makes the side with HF too high.", "smiles": "F + O[Si](O)(O)O[SiH3] >> O[SiH3] + O[Si](O)(O)F", "free_energy_at_25_C_kJ_per_mol": {"ωB97M-V": -29.5, "PBE0-D3(BJ)": -27.8, "r²SCAN-D4": -32.4, "LC-ωPBE-D3(BJ)": -26.5, "CCSD(T)": -28.0, "ωB97M-V in C-PCM": -26.4}, "energy_without_thermal_terms_by_ωB97M-V_kJ_per_mol": -22.8}, "other_saddles_or_held_points": {"about": "These are the structures' own B3LYP-D4 energies, with no thermal terms, above the reactants' complex. None is on the paths above.", "list": [{"between": ["the products' complex", "an adduct"], "is_a_saddle": true, "energy_kJ_per_mol": 87.3, "changing_bonds_ang": ["Si–O 2.16"]}, {"between": ["intermediate 1", "an adduct"], "is_a_saddle": true, "energy_kJ_per_mol": 92.2, "changing_bonds_ang": ["O–H 1.13", "N–H 1.41", "O–H 1.31", "O–H 1.12"]}]}, "starts_in_the_search": 9948, "series": ["Si–OSiH₃, with OH or F on the centre, in which what changes is the number of F groups on the centre", "Si–OSiH₃, with OH or OSiH₃ on the centre, in which what changes is the number of OSiH₃ groups on the centre", "Si(OH)₂–OSiH₃, with OH or O⁻ on the centre, in which what changes is the number of O⁻ groups on the centre", "Si(OH)₃ bound to another Si through O, in which what changes is the group that leaves", "Si–OSiH₃, with OH or CH₃ on the centre, in which what changes is the number of CH₃ groups on the centre", "Si–OSiH₃, with OH or H on the centre, in which what changes is the number of H groups on the centre", "Si–OSiH₃, with OH or NH₂ on the centre, in which what changes is the number of NH₂ groups on the centre", "Si(OH)₃ bound to SiH₃ through a bridge, in which what changes is the bridge", "Si(OH)₃–OSiH₃ with each etchant"], "structures_ang": {"the separate cluster": ["O -1.291 1.929 0.038", "Si -0.788 0.436 0.470", "O 0.247 0.451 1.739", "O -2.203 -0.311 0.795", "O 0.019 -0.307 -0.720", "Si 1.414 -0.958 -1.309", "H -0.630 2.605 -0.171", "H -0.037 0.858 2.571", "H -2.192 -1.245 1.052", "H 2.207 0.100 -1.977", "H 2.203 -1.549 -0.201", "H 1.050 -2.008 -2.287"], "the reactants' complex": ["O -1.301 0.549 -0.649", "Si -1.194 -0.102 0.849", "O 0.360 -0.490 1.203", "O -1.840 0.949 1.913", "O -2.058 -1.475 0.963", "Si -2.465 -2.913 0.275", "F 1.827 1.571 1.257", "N 1.835 2.007 -1.335", "O 0.610 -0.367 -2.358", "O -0.124 3.023 2.191", "O 1.496 -2.243 -0.605", "H -0.682 0.209 -1.342", "H 1.004 0.289 1.247", "H -1.299 1.767 2.082", "H -1.264 -3.776 0.157", "H -3.469 -3.567 1.145", "H -3.039 -2.687 -1.074", "H 1.459 1.156 -1.802", "H 1.860 1.857 -0.281", "H 2.777 2.205 -1.685", "H 1.228 2.804 -1.554", "H 0.959 -1.155 -1.868", "H 0.450 -0.651 -3.270", "H 0.059 3.273 3.110", "H 0.691 2.540 1.880", "H 1.125 -1.700 0.131", "H 0.996 -3.074 -0.579"], "saddle 1": ["O -1.526 0.718 0.315", "Si -0.751 -0.314 -0.730", "O -1.283 -0.404 -2.283", "O 0.845 -0.712 -0.445", "O -1.424 -1.718 -0.128", "Si -1.176 -3.332 -0.157", "F 0.183 1.537 -1.333", "N 0.329 1.024 2.611", "O -0.347 1.777 -3.862", "O 1.642 -1.444 2.088", "O 1.480 2.700 0.657", "H -1.353 1.648 0.106", "H -1.031 0.308 -2.906", "H 1.388 -1.300 1.145", "H -0.238 -3.738 0.922", "H -2.475 -4.015 0.063", "H -0.614 -3.771 -1.461", "H 0.850 1.694 1.996", "H -0.604 0.892 2.194", "H 0.249 1.389 3.564", "H -1.027 2.450 -4.015", "H -0.059 1.907 -2.924", "H 1.182 -2.256 2.347", "H 0.821 0.103 2.607", "H 1.465 -0.030 -0.743", "H 2.431 2.590 0.508", "H 1.043 2.297 -0.137"], "intermediate 1": ["O -0.140 -0.274 2.397", "Si -0.049 1.182 1.535", "O 1.296 1.474 0.557", "O -1.266 2.328 1.678", "O -0.850 0.447 0.173", "Si -2.069 -0.637 0.049", "F 0.795 1.909 2.890", "N 1.895 -0.843 -0.928", "O 0.220 -0.702 -3.239", "O -0.519 1.733 -2.213", "O 1.100 -2.472 1.279", "H 0.200 -0.206 3.302", "H 2.024 1.908 1.024", "H -1.113 2.954 2.400", "H -1.576 -2.036 0.109", "H -2.728 -0.438 -1.267", "H -3.086 -0.455 1.118", "H 2.875 -0.973 -1.196", "H 1.621 -1.569 -0.230", "H 1.288 -0.899 -1.775", "H 1.767 0.087 -0.473", "H -0.551 -1.288 -3.217", "H -0.127 0.187 -2.976", "H -1.386 2.081 -2.469", "H -0.648 1.355 -1.308", "H 0.613 -1.728 1.712", "H 0.415 -3.124 1.066"], "saddle 2": ["O 1.680 -0.513 0.435", "Si 0.762 -1.403 -0.616", "O 0.333 -2.939 -0.230", "O -0.141 -0.597 -1.718", "O -0.901 -0.767 0.914", "Si -1.306 -1.431 2.339", "F 2.014 -1.799 -1.603", "N 0.549 2.226 -1.484", "O -2.722 -0.242 -0.918", "O -0.861 1.943 0.922", "O 3.188 1.603 -0.574", "H 1.157 -0.121 1.151", "H -0.441 -3.058 0.339", "H -1.102 -0.455 -1.538", "H -2.635 -0.953 2.816", "H -1.386 -2.922 2.230", "H -0.312 -1.133 3.412", "H 0.339 3.031 -2.081", "H 0.015 2.272 -0.582", "H 0.279 1.344 -1.948", "H 1.568 2.177 -1.270", "H -3.271 -1.017 -1.108", "H -2.201 -0.479 -0.099", "H -0.879 0.947 0.953", "H -0.339 2.209 1.694", "H 3.821 1.292 -1.239", "H 2.791 0.785 -0.198"], "the products' complex": ["O 2.674 -0.648 -1.258", "Si 1.316 -1.535 -1.267", "O 0.819 -2.040 0.181", "O 0.141 -0.755 -2.091", "O -1.077 -0.763 1.303", "Si -1.739 -1.219 2.709", "F 1.731 -2.848 -2.112", "N 0.032 2.062 -1.718", "O -2.268 -0.834 -1.035", "O 0.042 1.570 1.016", "O 2.718 1.295 0.569", "H 2.729 0.101 -0.598", "H 0.057 -1.543 0.663", "H -0.809 -0.865 -1.777", "H -1.760 -0.104 3.704", "H -3.152 -1.676 2.545", "H -0.993 -2.348 3.343", "H 0.855 2.606 -1.997", "H -0.033 2.020 -0.670", "H -0.810 2.494 -2.112", "H 0.120 1.082 -2.060", "H -2.758 -1.665 -1.123", "H -1.919 -0.824 -0.091", "H -0.417 0.678 1.172", "H -0.291 2.175 1.694", "H 3.026 2.142 0.210", "H 1.766 1.442 0.800"]}, "run_times": ["search by a learned potential (OrbMol-v2) plus a model of solvation (27 atoms): 979 s on 32 vCPUs (AMD EPYC).", "convergence of saddles, with the descents to their ends, by B3LYP-D4 in C-PCM water, in PySCF, 4 runs (27 atoms): 528 to 783 s each on 8 vCPUs (AMD EPYC, Intel Xeon).", "relaxation of the lowest candidates by B3LYP-D4 in C-PCM water, in PySCF, 3 runs (27 atoms): 332 to 507 s each on 8 vCPUs (AMD EPYC).", "vibrations by B3LYP-D4 in C-PCM water, in PySCF, 5 runs (27 atoms): 792 to 897 s each on 16 vCPUs (AMD EPYC, Intel Xeon).", "search by a learned potential (OrbMol-v2) plus a model of solvation, 2 runs (12 to 15 atoms): 74 to 397 s each on 16 vCPUs (AMD EPYC).", "relaxation of the lowest candidates by B3LYP-D4 in C-PCM water, in PySCF, 5 runs (2 to 15 atoms): 12 to 195 s each on 4 vCPUs (AMD EPYC).", "vibrations by B3LYP-D4 in C-PCM water, in PySCF, 5 runs (2 to 15 atoms): 7 to 250 s each on 4 vCPUs (AMD EPYC).", "search by a learned potential (OrbMol-v2) plus a model of solvation, 3 runs (2 to 8 atoms): 11 to 142 s each on 4 vCPUs (AMD EPYC).", "def2-TZVPD single points in PySCF, in four functionals in SMD water, and in ωB97M-V also in C-PCM and a vacuum, 10 runs (2 to 27 atoms): 11 to 893 s each on 4 vCPUs (AMD EPYC, Intel Xeon)."]}